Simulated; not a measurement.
{"formula": "Sc5MgRh6", "space_group": "Immm", "property": "relaxed structure and formation energy", "method": {"name": "r²SCAN", "program": "dft", "known_error": "On alloys and other crystals with few anions or none in our tests, it missed measured formation enthalpies by 0.05 eV per atom and volumes by 1.5% on average. Its competing phases and elements may have used any of our builds. Put on one zero, their energies agreed within 0.13 meV per atom in nine of ten, but about one magnetic run in fifty ended in another state."}, "notes": ["A learned potential took the relaxation's first steps, and DFT finished it. No distortion of lower symmetry was looked for, except any that an order of spins or orbitals brings, so the crystal may be unstable against one.", "The hull is built from a list of measured and predicted phases of these elements, in the same method. Most of those were relaxed by a learned potential and then loosely by DFT, which in a few left the potential's cell as it was.", "In our tests the cohesive energies of 22 transition metals missed by 0.4 eV per atom on average, and a compound carries its elements' errors in proportion.", "The states at the Fermi level are averaged over about 0.1 eV.", "A label such as Sc1 counts that element's sites, in the structure's order.", "The formation energy is relative to hcp Sc (ferromagnetic in r²SCAN, unlike the real metal; the moments lower that metal by about 40 meV per Sc atom), hcp Mg and fcc Rh.", "Our list of phases has no other structure of this formula, so none was compared."], "values": {"formation_energy_eV_per_atom": -1.013, "energy_above_hull_meV_per_atom": 0, "cohesive_energy_eV_per_atom": 5.55, "band_gap_eV": 0.0, "states_at_fermi_level_per_eV_per_atom": 0.26, "unenhanced_sommerfeld_coefficient_mJ_per_K2_per_mol_of_atoms": 0.61, "density_g_per_cm3": 7.4, "volume_Å3_per_atom": 16.2, "magnetic_order": "none", "dimensions_of_bonding": 3, "is_polar": false, "nearest_neighbours_Å": {"Sc–Rh": 2.71, "Mg–Rh": 2.78}, "neighbours": {"Sc1": "8 Rh (4 at 2.75 and 4 at 2.76 Å), 2 Mg at 3.20 Å and 4 Sc at 3.20 Å", "Sc2": "8 Rh (2 at 2.71, 4 at 2.77 and 2 at 2.81 Å), 2 Mg at 3.13 Å and 4 Sc (2 at 3.20 and 2 at 3.23 Å)", "Sc3": "8 Rh (2 at 2.74 and 6 at 2.76 Å) and 6 Sc (4 at 3.20 and 2 at 3.23 Å)", "Mg": "8 Rh at 2.78 Å and 6 Sc (4 at 3.13 and 2 at 3.20 Å)", "Rh1": "6 Sc (2 at 2.71, 2 at 2.75 and 2 at 2.76 Å), 2 Mg at 2.78 Å and 6 Rh (1 at 3.14, 4 at 3.19 and 1 at 3.26 Å)", "Rh2": "7 Sc at 2.74 to 2.81 Å, 1 Mg at 2.78 Å and 6 Rh (3 at 3.17, 2 at 3.19 and 1 at 3.22 Å)"}, "lowest_mixture_of_other_formulas": [{"formula": "Sc3MgRh4", "space_group": "R-3m", "share_of_atoms": 0.667, "formation_energy_eV_per_atom": -0.976, "structure_is_from": "Alexandria"}, {"formula": "ScRh", "space_group": "Pm-3m", "share_of_atoms": 0.333, "formation_energy_eV_per_atom": -1.075, "structure_is_from": "the Materials Project"}], "energy_above_that_mixture_meV_per_atom": -4}, "structure": {"cell": {"a": 4.507, "b": 6.391, "c": 13.501}, "sites": [["Sc", "2a", 0, 0, 0], ["Sc", "4i", 0, 0, 0.3393], ["Sc", "4j", 0.5, 0, 0.1684], ["Mg", "2d", 0.5, 0, 0.5], ["Rh", "4h", 0, 0.2547, 0.5], ["Rh", "8l", 0, 0.2482, 0.1676]], "relaxed_in": "r²SCAN", "before_relaxation": {"source": "a calculated one from the Alexandria database", "space_group": "Immm", "cell": {"a": 4.535, "b": 6.43, "c": 13.585}, "sites": [["Sc", "2a", 0, 0, 0], ["Sc", "4i", 0, 0, 0.3389], ["Sc", "4j", 0.5, 0, 0.1682], ["Mg", "2d", 0.5, 0, 0.5], ["Rh", "4h", 0, 0.2545, 0.5], ["Rh", "8l", 0, 0.2482, 0.1677]]}}, "notes_on_the_results": {"notes": ["The relaxed crystal is itself among the listed phases, one from Alexandria.", "No lower state came from starting with parallel spins."]}, "run_times": {"relaxation_and_ground_state": ["The learned potential PET-MAD, first guess at the structure, which DFT may not use (12 atoms): 10 s on 4 vCPUs (AMD EPYC).", "r²SCAN single point, 4 runs (12 atoms): from 11 s (160 k-points, light settings) to 20 s (160 k-points, spin-polarised, light settings) on 4 vCPUs (AMD EPYC), summing to 64 s.", "r²SCAN single point (12 atoms, 480 k-points): 10 s on 16 vCPUs (AMD EPYC).", "r²SCAN relaxation (12 atoms, 192 k-points, 6 steps): 9 s on 16 vCPUs (AMD EPYC).", "r²SCAN single point with band energies (12 atoms, 240 k-points, bands at 220 k-points): 16 s on 16 vCPUs (AMD EPYC).", "Together these used 14 vCPU-minutes."]}}